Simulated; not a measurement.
{"material": "PtSn on AlGaN₂(000-1)", "family": "contacts to nitride semiconductors", "design": {"semiconductor": "AlGaN2", "face": "(000-1)", "contact": "PtSn"}, "name": "PtSn on AlGaN₂(000-1)", "semiconductor": "AlGaN2", "semiconductor_face": "(000-1)", "contact": "PtSn", "contact_structure": "relaxed from COD 1539840", "contact_space_group": "P6_3/mmc", "spin": "none, so any magnetic order is left out", "terminating_element": null, "segregated_element": null, "method": "Periodic cells of alternating semiconductor and contact, each with two interfaces and its own orientation of the contact, which takes the strain. The learned potential PET-MAD chose each cell's endings and arrangement. Our DFT code then relaxed all but the semiconductor's middle in r²SCAN (PAW, 480 eV). A barrier joins r²SCAN's Fermi level to the bulk's HSE06 band edges through the electrostatic potential in that middle, with spin–orbit coupling in the valence edge. It is the named face's, and the interface energy is the mean of that face's and the opposite one's. The interface energy is against the bulk semiconductor and the strained contact, whose strain energy is the learned potential's, at the chemical potentials given, which are in the middle of any range that is left free, and against the pure element for any added atoms. That with no reservoir has each cell at the potentials that favour it least, of those that the two crystals allow with the difference between the two mixed elements held as given. A relaxation has settled once its forces are under 0.12 eV/Å and the next step promises under 0.03 eV, or once they are under 0.35 eV/Å and two steps have gained under 0.03 eV.", "check_against_measurements": {"summary": "This method failed its comparison with measurements on such contacts. Against published electron barriers of 13 contacts on GaN and AlN, it was 1.16 eV off (root mean square), though studies of n-type and p-type layers differ by more than that among themselves. Within one study, the difference between two contacts was 1.00 eV off, which is worse than the 0.42 eV of predicting none. AlGaN₂, BN, most compounds and interface energies are unchecked. That comparison came before the search was made to favour stoichiometric faces, and a rerun of most of its cases was still worse than predicting none. The calculated gaps of GaN and AlN are 3.15 and 5.61 eV, against a measured 3.43 (Liu et al., MRS Proceedings) and 6.02 (Physical Review B 82, 075208, 2010). So these values are this method's, and aren't known to be a real contact's.", "properties": {}}, "notes": ["across this face the ordered alloy is a stack of pure planes, and each face is tried with only three of its four endings, so which parent compound's layer the contact meets, and a surplus of up to a plane, needn't be a preference", "on this polar face the barrier is rough, as the potential's slope in the semiconductor's middle is followed in a straight line to the face", "every interface is clean and at 0 K; the search lets the outer 3 to 4 Å of each crystal mix, which for a reactive metal can take up most or all of the contact, as that may be only 11 Å thick", "the search is short and can miss the lowest arrangement, and the barriers have no image lowering or band bending", "the k-mesh is shifted to leave out the zone's centre, so states at a band's very edge aren't sampled; a negative barrier means that the Fermi level lies in the band, and its size is rough", "VASP supplied the band edges' small steps from the k-mesh to the true extrema, and the spin–orbit shift", "the two mixed elements' chemical potentials differ as the energies of formation of AlN and GaN do, or as nearly as the contact allows", "in choosing the cells, any more or less N than a stoichiometric face has was priced at whichever end of the semiconductor's range of chemical potentials favours it least", "AlGaN₂ is an ordered crystal, which stands for the alloy with equal parts", "the search could add or remove outer atoms, so the element that meets the contact needn't be the one that usually ends this face"], "electron_barrier_eV": 2.55, "hole_barrier_eV": 1.64, "hse06_band_gap_eV": 4.18, "interface_energy_J_per_m2": 2.24, "interface_energy_with_no_reservoir_J_per_m2": 2.49, "values_are": "means over the cells", "cells_without_a_result": 0, "barrier_standard_error_eV": 0.19, "barrier_standard_error_is": "from the 0.27 eV by which such a contact's cells usually scatter", "chemical_potentials_against_the_elements_eV": {"Al": -2.6, "Ga": -0.65, "N": -0.65, "Pt": -0.67, "Sn": -0.67}, "cells": [{"contact_face": "(10-10)", "contact_strains_percent": [1.4, -0.5], "area_angstrom2": 68.5, "formula": "Al40Ga33N72Pt24Sn22", "electron_barrier_eV": 2.43, "hole_barrier_eV": 1.76, "interface_energy_J_per_m2": 2.08, "rough_electron_barrier_at_the_opposite_face_eV": 1.76, "k_mesh": [6, 2, 1], "largest_force_eV_per_angstrom": 0.086, "relaxation_settled": true, "thickest_mixed_layer_angstrom": 0.4, "contact_atoms": 46, "contact_atoms_over_3.6_angstrom_from_the_semiconductors": 30, "structure_from_the_learned_potential": {"lattice_angstrom": [[4.718, 2.724, 0.0], [-6.291, 10.896, 0.0], [0.375, 2.606, 37.349]], "species": ["Sn", "Sn", "Sn", "Sn", "Sn", "Sn", "Pt", "Pt", "Pt", "Pt", "Pt", "Pt", "Al", "Al", "Al", "Al", "Al", "Al", "Al", "Al", "N", "N", "N", "N", "N", "N", "N", "N", "Ga", "Ga", "Ga", "Ga", "Ga", "Ga", "Ga", "Ga", "N", "N", "N", "N", "N", "N", "N", "N", "Al", "Al", "Al", "Al", "Al", "Al", "Al", "Al", "N", "N", "N", "N", "N", "N", "N", "N", "Ga", "Ga", "Ga", "Ga", "Ga", "Ga", "Ga", "Ga", "N", "N", "N", "N", "N", "N", "N", "N", "Al", "Al", "Al", "Al", "Al", "Al", "Al", "Al", "N", "N", "N", "N", "N", "N", "N", "N", "Ga", "Ga", "Ga", "Ga", "Ga", "Ga", "Ga", "Ga", "N", "N", "N", "N", "N", "N", "N", "N", "Al", "Al", "Al", "Al", "Al", "Al", "Al", "Al", "N", "N", "N", "N", "N", "N", "N", "N", "Ga", "Ga", "Ga", "Ga", "Ga", "Ga", "Ga", "Ga", "N", "N", "N", "N", "N", "N", "N", "N", "Al", "Al", "Al", "Al", "Al", "Al", "Al", "Al", "N", "N", "N", "N", "N", "N", "N", "N", "Sn", "Ga", "Sn", "Sn", "Sn", "Pt", "Pt", "Pt", "Pt", "Pt", "Pt", "Sn", "Sn", "Sn", "Sn", "Sn", "Sn", "Pt", "Pt", "Pt", "Pt", "Pt", "Pt", "Sn", "Sn", "Sn", "Sn", "Sn", "Sn", "Pt", "Pt", "Pt", "Pt", "Pt", "Pt"], "cartesian_positions_angstrom": [[-3.41, 11.386, -14.998], [0.76, 4.082, -14.998], [-1.296, 7.727, -14.989], [-4.698, 8.211, -13.714], [-0.57, 0.945, -13.716], [-2.628, 4.512, -13.699], [-2.505, 7.045, -12.667], [-4.608, 10.689, -12.674], [1.902, 4.743, -12.624], [-2.244, 12.039, -12.67], [-0.152, 8.427, -12.663], [-0.378, 3.426, -12.612], [1.54, 2.793, -10.557], [0.047, 5.381, -10.558], [-3.169, 10.927, -10.516], [-6.262, 10.842, -10.515], [-1.557, 8.137, -10.51], [-3.177, 5.498, -10.51], [3.139, 5.443, -10.452], [-4.706, 8.17, -10.455], [-3.136, 9.085, -9.959], [-1.537, 6.306, -9.948], [1.549, 0.96, -9.944], [3.168, 3.6, -9.95], [1.558, 6.39, -9.947], [-1.556, 11.772, -9.877], [-0.016, 9.102, -9.866], [-0.007, 3.625, -9.829], [1.565, 0.924, -7.943], [-1.561, 6.339, -7.943], [3.148, 3.62, -7.941], [1.565, 6.362, -7.94], [-3.139, 9.083, -7.939], [-1.571, 11.799, -7.896], [0.002, 3.631, -7.877], [-0.001, 9.08, -7.889], [3.131, 5.438, -7.291], [-3.156, 10.895, -7.293], [-1.579, 8.16, -7.292], [0.004, 0.003, -7.287], [-4.707, 8.178, -7.276], [-3.138, 5.447, -7.285], [0.005, 5.455, -7.272], [1.583, 2.723, -7.272], [0.005, 10.898, -5.369], [-3.149, 10.895, -5.379], [1.578, 8.17, -5.375], [-1.575, 8.168, -5.378], [3.141, 5.444, -5.379], [0.002, 5.452, -5.369], [0.002, 0.003, -5.377], [1.578, 2.722, -5.369], [-1.574, 11.803, -4.822], [-4.718, 11.802, -4.814], [-0.0, 9.077, -4.822], [-3.143, 9.08, -4.816], [1.574, 6.356, -4.814], [-1.573, 6.355, -4.814], [3.148, 3.631, -4.814], [-0.002, 3.63, -4.821], [-1.573, 11.804, -2.846], [-4.718, 11.804, -2.846], [0.0, 9.08, -2.846], [-3.145, 9.08, -2.846], [1.573, 6.356, -2.846], [-1.573, 6.356, -2.846], [3.145, 3.632, -2.846], [0.0, 3.632, -2.846], [0.0, 10.896, -2.178], [-3.145, 10.896, -2.178], [1.573, 8.172, -2.178], [-1.573, 8.172, -2.178], [3.145, 5.448, -2.178], [0.0, 5.448, -2.178], [0.0, 0.0, -2.178], [1.573, 2.724, -2.178], [0.0, 10.896, -0.286], [-3.145, 10.896, -0.286], [1.573, 8.172, -0.286], [-1.573, 8.172, -0.286], [3.145, 5.448, -0.286], [0.0, 5.448, -0.286], [0.0, 0.0, -0.286], [1.573, 2.724, -0.286], [-1.573, 11.804, 0.286], [-4.718, 11.804, 0.286], [0.0, 9.08, 0.286], [-3.145, 9.08, 0.286], [1.573, 6.356, 0.286], [-1.573, 6.356, 0.286], [3.145, 3.632, 0.286], [0.0, 3.632, 0.286], [-1.573, 11.804, 2.252], [-4.718, 11.804, 2.252], [0.0, 9.08, 2.252], [-3.145, 9.08, 2.252], [1.573, 6.356, 2.252], [-1.573, 6.356, 2.252], [3.145, 3.632, 2.252], [0.0, 3.632, 2.252], [0.0, 10.896, 2.919], [-3.145, 10.896, 2.919], [1.573, 8.172, 2.919], [-1.573, 8.172, 2.919], [3.145, 5.448, 2.919], [0.0, 5.448, 2.919], [0.0, 0.0, 2.919], [1.573, 2.724, 2.919], [-0.002, 10.886, 4.836], [-3.139, 10.884, 4.816], [1.563, 8.186, 4.815], [-1.573, 8.178, 4.825], [3.15, 5.457, 4.801], [-0.003, 5.465, 4.804], [0.005, -0.014, 4.803], [1.582, 2.719, 4.796], [-1.578, 11.796, 5.42], [-4.714, 11.789, 5.376], [-0.01, 9.076, 5.441], [-3.149, 9.076, 5.423], [1.574, 6.369, 5.364], [-1.585, 6.366, 5.395], [3.157, 3.629, 5.353], [0.016, 3.642, 5.338], [3.168, 3.633, 7.29], [1.579, 6.397, 7.312], [0.042, 3.665, 7.272], [-4.714, 11.78, 7.32], [-1.605, 6.374, 7.361], [-3.149, 9.056, 7.397], [-1.582, 11.789, 7.393], [-0.018, 9.059, 7.452], [-1.536, 2.745, 7.873], [1.6, 2.709, 7.923], [0.002, 5.48, 7.934], [4.716, 2.734, 8.029], [-4.73, 8.178, 8.073], [-3.174, 10.881, 8.08], [-3.134, 5.438, 8.082], [-1.606, 8.151, 8.131], [-1.424, 2.828, 9.704], [1.578, 2.736, 9.788], [0.01, 5.456, 9.801], [-0.035, 0.079, 9.909], [-3.232, 10.876, 9.971], [0.008, 10.815, 9.972], [1.548, 8.159, 10.026], [-1.534, 8.146, 10.089], [0.102, 3.688, 10.335], [3.099, 3.736, 10.387], [0.006, 9.06, 10.501], [1.645, 6.262, 10.399], [-1.622, 11.829, 10.434], [1.507, 0.985, 10.559], [-1.524, 6.254, 10.603], [-3.182, 9.074, 10.65], [1.956, 4.774, 11.888], [-1.756, 11.895, 12.252], [-1.346, 5.545, 12.75], [0.979, 1.527, 12.793], [-3.225, 8.954, 12.879], [-1.336, 2.833, 13.965], [-3.13, 11.442, 14.155], [-5.444, 10.082, 14.191], [-3.477, 6.5, 14.103], [0.962, 4.14, 14.131], [-1.058, 7.867, 14.137], [1.172, 6.692, 15.214], [3.256, 3.094, 15.284], [-0.914, 10.311, 15.362], [-2.263, 7.156, 16.473], [-4.323, 10.805, 16.578], [-0.17, 3.505, 16.478], [-2.105, 9.638, 17.714], [2.074, 2.4, 17.7], [-0.03, 6.024, 17.628], [-4.459, 8.287, 17.716], [-0.293, 1.046, 17.681], [-2.384, 4.654, 17.62], [0.125, 8.497, 18.839], [-1.972, 12.166, 18.845], [2.182, 4.901, 18.821], [-3.297, 8.973, 20.097], [0.887, 1.706, 20.076], [-1.203, 5.346, 20.027], [-3.159, 11.48, 21.234], [1.013, 4.2, 21.225], [-1.077, 7.83, 21.238], [-5.514, 10.119, 21.256], [-1.35, 2.863, 21.212], [-3.421, 6.46, 21.234]]}, "structure_relaxed_in_r2scan": {"lattice_angstrom": [[4.718, 2.724, 0.0], [-6.291, 10.896, 0.0], [0.378, 2.604, 37.351]], "species": ["Sn", "Sn", "Sn", "Sn", "Sn", "Sn", "Pt", "Pt", "Pt", "Pt", "Pt", "Pt", "Al", "Al", "Al", "Al", "Al", "Al", "Al", "Al", "N", "N", "N", "N", "N", "N", "N", "N", "Ga", "Ga", "Ga", "Ga", "Ga", "Ga", "Ga", "Ga", "N", "N", "N", "N", "N", "N", "N", "N", "Al", "Al", "Al", "Al", "Al", "Al", "Al", "Al", "N", "N", "N", "N", "N", "N", "N", "N", "Ga", "Ga", "Ga", "Ga", "Ga", "Ga", "Ga", "Ga", "N", "N", "N", "N", "N", "N", "N", "N", "Al", "Al", "Al", "Al", "Al", "Al", "Al", "Al", "N", "N", "N", "N", "N", "N", "N", "N", "Ga", "Ga", "Ga", "Ga", "Ga", "Ga", "Ga", "Ga", "N", "N", "N", "N", "N", "N", "N", "N", "Al", "Al", "Al", "Al", "Al", "Al", "Al", "Al", "N", "N", "N", "N", "N", "N", "N", "N", "Ga", "Ga", "Ga", "Ga", "Ga", "Ga", "Ga", "Ga", "N", "N", "N", "N", "N", "N", "N", "N", "Al", "Al", "Al", "Al", "Al", "Al", "Al", "Al", "N", "N", "N", "N", "N", "N", "N", "N", "Sn", "Ga", "Sn", "Sn", "Sn", "Pt", "Pt", "Pt", "Pt", "Pt", "Pt", "Sn", "Sn", "Sn", "Sn", "Sn", "Sn", "Pt", "Pt", "Pt", "Pt", "Pt", "Pt", "Sn", "Sn", "Sn", "Sn", "Sn", "Sn", "Pt", "Pt", "Pt", "Pt", "Pt", "Pt"], "cartesian_positions_angstrom": [[-3.439, 11.392, -15.031], [0.738, 4.085, -15.042], [-1.318, 7.724, -15.008], [-4.72, 8.216, -13.639], [-0.586, 0.974, -13.708], [-2.628, 4.502, -13.68], [-2.502, 7.033, -12.687], [-4.627, 10.732, -12.696], [1.877, 4.731, -12.661], [-2.289, 12.09, -12.704], [-0.148, 8.386, -12.69], [-0.389, 3.437, -12.642], [1.553, 2.786, -10.572], [0.044, 5.392, -10.576], [-3.166, 10.929, -10.552], [-6.257, 10.842, -10.523], [-1.55, 8.138, -10.542], [-3.175, 5.501, -10.518], [3.137, 5.445, -10.485], [-4.693, 8.173, -10.421], [-3.122, 9.093, -9.943], [-1.536, 6.313, -9.927], [1.557, 0.959, -9.926], [3.174, 3.604, -9.938], [1.562, 6.393, -9.936], [-1.551, 11.772, -9.87], [-0.012, 9.105, -9.852], [-0.0, 3.626, -9.84], [1.567, 0.923, -7.955], [-1.561, 6.34, -7.956], [3.149, 3.621, -7.96], [1.566, 6.362, -7.959], [-3.133, 9.086, -7.954], [-1.574, 11.8, -7.912], [0.0, 3.63, -7.904], [-0.002, 9.077, -7.9], [3.132, 5.439, -7.284], [-3.155, 10.896, -7.281], [-1.578, 8.16, -7.279], [0.004, 0.003, -7.278], [-4.706, 8.179, -7.27], [-3.137, 5.446, -7.274], [0.006, 5.453, -7.267], [1.583, 2.724, -7.267], [0.004, 10.899, -5.376], [-3.149, 10.896, -5.382], [1.577, 8.169, -5.38], [-1.575, 8.167, -5.381], [3.141, 5.444, -5.386], [0.002, 5.45, -5.377], [0.001, 0.003, -5.382], [1.577, 2.723, -5.377], [-1.573, 11.804, -4.812], [-4.718, 11.803, -4.806], [0.0, 9.079, -4.812], [-3.143, 9.081, -4.806], [1.574, 6.356, -4.805], [-1.572, 6.355, -4.805], [3.147, 3.632, -4.806], [-0.002, 3.63, -4.812], [-1.573, 11.804, -2.846], [-4.718, 11.804, -2.846], [0.0, 9.08, -2.846], [-3.145, 9.08, -2.846], [1.573, 6.356, -2.846], [-1.573, 6.356, -2.846], [3.145, 3.632, -2.846], [0.0, 3.632, -2.846], [0.0, 10.896, -2.178], [-3.145, 10.896, -2.178], [1.573, 8.172, -2.178], [-1.573, 8.172, -2.178], [3.145, 5.448, -2.178], [0.0, 5.448, -2.178], [0.0, 0.0, -2.178], [1.573, 2.724, -2.178], [0.0, 10.896, -0.286], [-3.145, 10.896, -0.286], [1.573, 8.172, -0.286], [-1.573, 8.172, -0.286], [3.145, 5.448, -0.286], [0.0, 5.448, -0.286], [0.0, 0.0, -0.286], [1.573, 2.724, -0.286], [-1.573, 11.804, 0.286], [-4.718, 11.804, 0.286], [0.0, 9.08, 0.286], [-3.145, 9.08, 0.286], [1.573, 6.356, 0.286], [-1.573, 6.356, 0.286], [3.145, 3.632, 0.286], [0.0, 3.632, 0.286], [-1.573, 11.804, 2.252], [-4.718, 11.804, 2.252], [0.0, 9.08, 2.252], [-3.145, 9.08, 2.252], [1.573, 6.356, 2.252], [-1.573, 6.356, 2.252], [3.145, 3.632, 2.252], [0.0, 3.632, 2.252], [0.0, 10.896, 2.919], [-3.145, 10.896, 2.919], [1.573, 8.172, 2.919], [-1.573, 8.172, 2.919], [3.145, 5.448, 2.919], [0.0, 5.448, 2.919], [0.0, 0.0, 2.919], [1.573, 2.724, 2.919], [-0.001, 10.884, 4.842], [-3.14, 10.882, 4.82], [1.563, 8.184, 4.82], [-1.572, 8.176, 4.83], [3.15, 5.454, 4.806], [-0.002, 5.462, 4.809], [0.006, -0.016, 4.808], [1.582, 2.717, 4.803], [-1.578, 11.795, 5.414], [-4.714, 11.787, 5.372], [-0.007, 9.074, 5.438], [-3.146, 9.074, 5.416], [1.576, 6.367, 5.36], [-1.584, 6.363, 5.388], [3.159, 3.627, 5.348], [0.016, 3.641, 5.335], [3.172, 3.628, 7.294], [1.582, 6.39, 7.317], [0.043, 3.661, 7.276], [-4.712, 11.771, 7.325], [-1.604, 6.37, 7.361], [-3.147, 9.053, 7.4], [-1.582, 11.784, 7.398], [-0.015, 9.054, 7.459], [-1.533, 2.74, 7.866], [1.602, 2.704, 7.904], [0.003, 5.476, 7.926], [4.716, 2.726, 8.023], [-4.728, 8.174, 8.062], [-3.168, 10.875, 8.07], [-3.129, 5.43, 8.074], [-1.604, 8.145, 8.117], [-1.426, 2.816, 9.709], [1.583, 2.724, 9.776], [0.006, 5.451, 9.8], [-0.031, 0.069, 9.916], [-3.23, 10.87, 9.973], [0.011, 10.808, 9.972], [1.553, 8.145, 10.035], [-1.539, 8.133, 10.09], [0.106, 3.68, 10.317], [3.099, 3.73, 10.372], [0.006, 9.048, 10.471], [1.647, 6.246, 10.392], [-1.616, 11.82, 10.429], [1.512, 0.978, 10.532], [-1.524, 6.246, 10.606], [-3.178, 9.064, 10.641], [1.927, 4.739, 11.878], [-1.731, 11.857, 12.265], [-1.331, 5.546, 12.784], [0.965, 1.548, 12.79], [-3.243, 8.996, 12.873], [-1.345, 2.828, 13.952], [-3.153, 11.482, 14.151], [-5.472, 10.127, 14.185], [-3.472, 6.524, 14.084], [0.956, 4.152, 14.137], [-1.072, 7.887, 14.119], [1.162, 6.714, 15.184], [3.237, 3.102, 15.308], [-0.911, 10.338, 15.334], [-2.271, 7.174, 16.46], [-4.34, 10.829, 16.569], [-0.173, 3.517, 16.474], [-2.111, 9.657, 17.694], [2.068, 2.407, 17.746], [-0.047, 6.056, 17.621], [-4.464, 8.297, 17.712], [-0.306, 1.067, 17.701], [-2.395, 4.668, 17.594], [0.119, 8.512, 18.836], [-1.972, 12.176, 18.869], [2.164, 4.921, 18.82], [-3.304, 8.988, 20.095], [0.871, 1.699, 20.103], [-1.226, 5.357, 20.013], [-3.175, 11.482, 21.256], [0.997, 4.209, 21.218], [-1.085, 7.839, 21.237], [-5.521, 10.121, 21.303], [-1.363, 2.876, 21.209], [-3.433, 6.471, 21.243]]}}, {"contact_face": "(0001)", "contact_strains_percent": [0.6, 0.6], "area_angstrom2": 60.0, "formula": "Al35Ga28N63Pt21Sn24", "electron_barrier_eV": 2.67, "hole_barrier_eV": 1.51, "interface_energy_J_per_m2": 2.39, "rough_electron_barrier_at_the_opposite_face_eV": 0.65, "k_mesh": [4, 4, 1], "largest_force_eV_per_angstrom": 0.058, "relaxation_settled": true, "thickest_mixed_layer_angstrom": 0.0, "contact_atoms": 45, "contact_atoms_over_3.6_angstrom_from_the_semiconductors": 35, "structure_from_the_learned_potential": {"lattice_angstrom": [[6.291, 5.448, 0.0], [-7.864, 2.724, 0.0], [1.706, 2.064, 39.215]], "species": ["Sn", "Sn", "Sn", "Sn", "Pt", "Pt", "Pt", "Pt", "Sn", "Sn", "Sn", "Sn", "N", "Al", "Al", "Al", "Al", "N", "N", "N", "N", "N", "N", "Al", "Al", "Al", "N", "Ga", "N", "Ga", "N", "Ga", "Ga", "Ga", "Ga", "N", "N", "N", "N", "Ga", "Al", "Al", "Al", "Al", "Al", "Al", "Al", "N", "N", "N", "N", "N", "N", "N", "Ga", "Ga", "Ga", "Ga", "Ga", "Ga", "Ga", "N", "N", "N", "N", "N", "N", "N", "Al", "Al", "Al", "Al", "Al", "Al", "Al", "N", "N", "N", "N", "N", "N", "N", "Ga", "Ga", "Ga", "Ga", "Ga", "Ga", "Ga", "N", "N", "N", "N", "N", "N", "N", "Al", "Al", "Al", "Al", "Al", "Al", "Al", "N", "N", "N", "N", "N", "N", "N", "Ga", "Ga", "Ga", "Ga", "Ga", "Ga", "Ga", "N", "N", "N", "N", "N", "N", "N", "Al", "Al", "Al", "Al", "Al", "Al", "Al", "N", "N", "N", "N", "N", "N", "N", "Sn", "Pt", "Sn", "Sn", "Sn", "Pt", "Pt", "Pt", "Pt", "Sn", "Sn", "Sn", "Sn", "Pt", "Pt", "Pt", "Pt", "Sn", "Sn", "Sn", "Sn", "Pt", "Pt", "Pt", "Pt", "Sn", "Sn", "Sn", "Sn", "Pt", "Pt", "Pt", "Pt"], "cartesian_positions_angstrom": [[2.183, 6.561, -15.586], [-0.867, 3.823, -15.626], [-1.695, 7.882, -15.539], [-4.836, 5.283, -15.626], [3.802, 4.929, -14.079], [0.718, 1.948, -14.279], [-3.277, 3.419, -14.448], [-0.166, 6.02, -14.044], [-5.499, 2.921, -13.055], [1.477, 4.161, -12.967], [-2.639, 5.582, -13.049], [-1.676, 1.845, -13.021], [-1.602, 0.861, -9.876], [0.023, 5.444, -10.599], [1.56, 2.794, -10.448], [-3.11, 5.435, -10.447], [-4.744, 2.748, -10.475], [-0.043, 3.649, -9.923], [1.588, 6.346, -9.998], [-1.509, 6.353, -9.91], [-3.157, 3.616, -9.91], [-6.305, 3.7, -9.885], [3.175, 3.629, -9.907], [3.153, 5.406, -10.542], [-1.597, 2.688, -10.459], [0.009, 0.008, -10.079], [-1.574, 2.728, -7.284], [1.57, 6.346, -7.961], [3.123, 5.445, -7.279], [-0.008, 3.635, -7.926], [0.001, -0.004, -7.33], [-1.551, 6.316, -7.886], [-3.148, 3.624, -7.923], [3.157, 3.64, -7.915], [-6.265, 3.664, -7.865], [-4.715, 2.707, -7.297], [1.574, 2.75, -7.283], [-3.143, 5.44, -7.29], [0.021, 5.439, -7.283], [-1.611, 0.911, -7.866], [-4.714, 2.716, -5.371], [-3.145, 5.444, -5.367], [-1.572, 2.727, -5.364], [0.009, 5.446, -5.366], [0.001, -0.002, -5.379], [1.573, 2.732, -5.364], [3.138, 5.446, -5.363], [-6.291, 3.631, -4.841], [3.148, 3.631, -4.825], [-3.147, 3.629, -4.828], [-1.571, 6.356, -4.837], [-1.572, 0.904, -4.838], [-0.001, 3.632, -4.823], [1.572, 6.356, -4.82], [-6.291, 3.632, -2.846], [3.145, 3.632, -2.846], [-3.145, 3.632, -2.846], [-1.573, 6.356, -2.846], [-1.573, 0.908, -2.846], [0.0, 3.632, -2.846], [1.573, 6.356, -2.846], [-4.718, 2.724, -2.178], [-3.145, 5.448, -2.178], [-1.573, 2.724, -2.178], [0.0, 5.448, -2.178], [0.0, 0.0, -2.178], [1.573, 2.724, -2.178], [3.145, 5.448, -2.178], [-4.718, 2.724, -0.286], [-3.145, 5.448, -0.286], [-1.573, 2.724, -0.286], [0.0, 5.448, -0.286], [0.0, 0.0, -0.286], [1.573, 2.724, -0.286], [3.145, 5.448, -0.286], [-6.291, 3.632, 0.286], [3.145, 3.632, 0.286], [-3.145, 3.632, 0.286], [-1.573, 6.356, 0.286], [-1.573, 0.908, 0.286], [0.0, 3.632, 0.286], [1.573, 6.356, 0.286], [-6.291, 3.632, 2.252], [3.145, 3.632, 2.252], [-3.145, 3.632, 2.252], [-1.573, 6.356, 2.252], [-1.573, 0.908, 2.252], [0.0, 3.632, 2.252], [1.573, 6.356, 2.252], [-4.718, 2.724, 2.919], [-3.145, 5.448, 2.919], [-1.573, 2.724, 2.919], [0.0, 5.448, 2.919], [0.0, 0.0, 2.919], [1.573, 2.724, 2.919], [3.145, 5.448, 2.919], [-4.717, 2.724, 4.809], [-3.144, 5.445, 4.815], [-1.569, 2.723, 4.813], [-0.002, 5.446, 4.813], [0.004, 0.002, 4.815], [1.574, 2.728, 4.813], [3.144, 5.451, 4.814], [-6.282, 3.637, 5.39], [3.146, 3.633, 5.382], [-3.145, 3.623, 5.39], [-1.573, 6.356, 5.382], [-1.572, 0.907, 5.381], [0.0, 3.631, 5.401], [1.564, 6.36, 5.39], [1.545, 6.366, 7.351], [-3.138, 3.605, 7.351], [-6.269, 3.653, 7.351], [3.15, 3.635, 7.34], [0.0, 3.633, 7.374], [-1.575, 6.36, 7.341], [-1.574, 0.905, 7.34], [-7.842, 2.741, 7.975], [3.122, 5.46, 7.977], [-3.143, 5.423, 7.976], [-0.021, 5.456, 8.034], [-1.568, 2.703, 8.035], [1.59, 2.741, 8.035], [-4.718, 2.725, 8.064], [3.117, 5.449, 9.857], [-3.13, 5.425, 9.855], [-0.092, 5.453, 9.937], [0.016, 0.026, 9.854], [-1.527, 2.642, 9.938], [1.625, 2.805, 9.938], [-4.716, 2.725, 9.97], [-1.657, 6.426, 10.448], [-1.589, 0.799, 10.456], [0.001, 3.633, 10.438], [3.249, 3.673, 10.455], [-3.103, 3.596, 10.51], [1.519, 6.339, 10.511], [-6.279, 3.688, 10.508], [4.716, 4.546, 12.163], [0.008, 3.631, 12.659], [1.13, 6.028, 12.62], [-2.626, 3.438, 12.616], [1.502, 1.453, 12.615], [-0.842, 1.096, 13.91], [-1.747, 5.653, 13.889], [2.62, 4.185, 13.91], [-4.706, 2.735, 14.047], [0.016, 3.629, 15.306], [-0.789, 7.721, 15.411], [-3.918, 5.027, 15.395], [3.171, 6.36, 15.415], [-0.771, 1.397, 16.743], [-4.709, 2.739, 16.796], [2.34, 4.08, 16.727], [-1.538, 5.429, 16.699], [1.575, 1.826, 18.128], [-2.344, 3.191, 18.116], [4.731, 4.551, 18.092], [0.804, 5.903, 18.105], [-0.784, 1.367, 19.503], [-4.709, 2.723, 19.52], [2.378, 4.097, 19.47], [-1.562, 5.464, 19.425], [-0.781, 7.743, 20.866], [3.158, 6.366, 20.88], [-3.926, 4.984, 20.851], [0.016, 3.639, 20.846], [-0.778, 1.401, 22.276], [-4.724, 2.717, 22.288], [2.377, 4.073, 22.193], [-1.566, 5.456, 22.11]]}, "structure_relaxed_in_r2scan": {"lattice_angstrom": [[6.291, 5.448, 0.0], [-7.864, 2.724, 0.0], [1.696, 2.011, 39.31]], "species": ["Sn", "Sn", "Sn", "Sn", "Pt", "Pt", "Pt", "Pt", "Sn", "Sn", "Sn", "Sn", "N", "Al", "Al", "Al", "Al", "N", "N", "N", "N", "N", "N", "Al", "Al", "Al", "N", "Ga", "N", "Ga", "N", "Ga", "Ga", "Ga", "Ga", "N", "N", "N", "N", "Ga", "Al", "Al", "Al", "Al", "Al", "Al", "Al", "N", "N", "N", "N", "N", "N", "N", "Ga", "Ga", "Ga", "Ga", "Ga", "Ga", "Ga", "N", "N", "N", "N", "N", "N", "N", "Al", "Al", "Al", "Al", "Al", "Al", "Al", "N", "N", "N", "N", "N", "N", "N", "Ga", "Ga", "Ga", "Ga", "Ga", "Ga", "Ga", "N", "N", "N", "N", "N", "N", "N", "Al", "Al", "Al", "Al", "Al", "Al", "Al", "N", "N", "N", "N", "N", "N", "N", "Ga", "Ga", "Ga", "Ga", "Ga", "Ga", "Ga", "N", "N", "N", "N", "N", "N", "N", "Al", "Al", "Al", "Al", "Al", "Al", "Al", "N", "N", "N", "N", "N", "N", "N", "Sn", "Pt", "Sn", "Sn", "Sn", "Pt", "Pt", "Pt", "Pt", "Sn", "Sn", "Sn", "Sn", "Pt", "Pt", "Pt", "Pt", "Sn", "Sn", "Sn", "Sn", "Pt", "Pt", "Pt", "Pt", "Sn", "Sn", "Sn", "Sn", "Pt", "Pt", "Pt", "Pt"], "cartesian_positions_angstrom": [[2.193, 6.6, -15.707], [-0.847, 3.888, -15.711], [-1.666, 7.961, -15.624], [-4.837, 5.335, -15.7], [3.834, 4.921, -14.224], [0.747, 2.039, -14.277], [-3.264, 3.46, -14.54], [-0.138, 6.083, -14.18], [-5.469, 2.938, -13.116], [1.508, 4.297, -12.981], [-2.591, 5.616, -13.125], [-1.705, 1.84, -13.092], [-1.602, 0.843, -9.879], [0.047, 5.41, -10.577], [1.557, 2.811, -10.521], [-3.103, 5.427, -10.502], [-4.757, 2.757, -10.52], [-0.059, 3.618, -9.916], [1.575, 6.365, -9.946], [-1.506, 6.352, -9.922], [-3.162, 3.614, -9.91], [-6.317, 3.706, -9.891], [3.181, 3.616, -9.91], [3.116, 5.407, -10.534], [-1.618, 2.666, -10.51], [0.012, 0.006, -10.223], [-1.582, 2.714, -7.276], [1.567, 6.353, -7.959], [3.125, 5.439, -7.273], [-0.016, 3.623, -7.946], [0.003, -0.007, -7.294], [-1.552, 6.331, -7.92], [-3.152, 3.621, -7.948], [3.155, 3.628, -7.94], [-6.282, 3.662, -7.905], [-4.725, 2.719, -7.284], [1.572, 2.744, -7.274], [-3.137, 5.44, -7.285], [0.011, 5.434, -7.28], [-1.599, 0.895, -7.897], [-4.719, 2.72, -5.379], [-3.144, 5.444, -5.379], [-1.576, 2.722, -5.375], [0.004, 5.443, -5.377], [0.0, -0.004, -5.379], [1.571, 2.728, -5.374], [3.138, 5.443, -5.373], [-6.293, 3.632, -4.821], [3.147, 3.629, -4.815], [-3.148, 3.629, -4.816], [-1.571, 6.353, -4.82], [-1.574, 0.903, -4.82], [-0.003, 3.63, -4.813], [1.57, 6.355, -4.813], [-6.291, 3.632, -2.846], [3.145, 3.632, -2.846], [-3.145, 3.632, -2.846], [-1.573, 6.356, -2.846], [-1.573, 0.908, -2.846], [0.0, 3.632, -2.846], [1.573, 6.356, -2.846], [-4.718, 2.724, -2.178], [-3.145, 5.448, -2.178], [-1.573, 2.724, -2.178], [0.0, 5.448, -2.178], [0.0, 0.0, -2.178], [1.573, 2.724, -2.178], [3.145, 5.448, -2.178], [-4.718, 2.724, -0.286], [-3.145, 5.448, -0.286], [-1.573, 2.724, -0.286], [0.0, 5.448, -0.286], [0.0, 0.0, -0.286], [1.573, 2.724, -0.286], [3.145, 5.448, -0.286], [-6.291, 3.632, 0.286], [3.145, 3.632, 0.286], [-3.145, 3.632, 0.286], [-1.573, 6.356, 0.286], [-1.573, 0.908, 0.286], [0.0, 3.632, 0.286], [1.573, 6.356, 0.286], [-6.291, 3.632, 2.252], [3.145, 3.632, 2.252], [-3.145, 3.632, 2.252], [-1.573, 6.356, 2.252], [-1.573, 0.908, 2.252], [0.0, 3.632, 2.252], [1.573, 6.356, 2.252], [-4.718, 2.724, 2.919], [-3.145, 5.448, 2.919], [-1.573, 2.724, 2.919], [0.0, 5.448, 2.919], [0.0, 0.0, 2.919], [1.573, 2.724, 2.919], [3.145, 5.448, 2.919], [-4.718, 2.725, 4.815], [-3.146, 5.445, 4.822], [-1.569, 2.723, 4.821], [-0.003, 5.447, 4.821], [0.004, 0.002, 4.822], [1.573, 2.728, 4.821], [3.143, 5.451, 4.822], [-6.282, 3.637, 5.382], [3.147, 3.634, 5.374], [-3.145, 3.624, 5.383], [-1.574, 6.357, 5.375], [-1.572, 0.907, 5.374], [0.0, 3.633, 5.394], [1.565, 6.362, 5.382], [1.548, 6.368, 7.354], [-3.14, 3.606, 7.355], [-6.268, 3.651, 7.353], [3.151, 3.633, 7.344], [0.001, 3.634, 7.378], [-1.575, 6.361, 7.345], [-1.574, 0.905, 7.343], [-7.842, 2.742, 7.964], [3.122, 5.458, 7.965], [-3.141, 5.424, 7.969], [-0.018, 5.458, 8.015], [-1.57, 2.704, 8.015], [1.59, 2.737, 8.015], [-4.717, 2.725, 8.057], [3.12, 5.444, 9.855], [-3.127, 5.431, 9.861], [-0.091, 5.452, 9.928], [0.011, 0.026, 9.854], [-1.527, 2.645, 9.927], [1.62, 2.805, 9.928], [-4.716, 2.726, 9.976], [-1.648, 6.427, 10.438], [-1.592, 0.807, 10.438], [0.001, 3.634, 10.398], [3.243, 3.667, 10.444], [-3.098, 3.598, 10.498], [1.522, 6.336, 10.499], [-6.283, 3.69, 10.498], [4.722, 4.562, 12.192], [0.005, 3.636, 12.651], [1.184, 6.013, 12.61], [-2.637, 3.465, 12.609], [1.484, 1.434, 12.608], [-0.811, 1.127, 13.944], [-1.77, 5.615, 13.92], [2.567, 4.17, 13.957], [-4.712, 2.729, 14.04], [0.012, 3.622, 15.306], [-0.786, 7.711, 15.424], [-3.923, 5.012, 15.415], [3.178, 6.36, 15.416], [-0.756, 1.397, 16.76], [-4.696, 2.724, 16.787], [2.358, 4.077, 16.753], [-1.526, 5.428, 16.706], [1.582, 1.815, 18.118], [-2.344, 3.187, 18.113], [4.731, 4.546, 18.099], [0.794, 5.894, 18.123], [-0.786, 1.363, 19.503], [-4.707, 2.716, 19.502], [2.371, 4.086, 19.492], [-1.586, 5.462, 19.43], [-0.792, 7.734, 20.881], [3.146, 6.361, 20.907], [-3.934, 4.989, 20.886], [0.008, 3.636, 20.881], [-0.783, 1.386, 22.239], [-4.738, 2.732, 22.239], [2.367, 4.087, 22.217], [-1.565, 5.462, 22.111]]}}], "notes_on_the_results": {"notes": ["the search could add or remove atoms at the chemical potentials given, as if from a reservoir, and the interface energy includes what that gained; had the two crystals been their only source, with pure elements left over or the alloy's proportions shifted, the same cells would give 2.49 J/m², or less if those elements reacted in turn"]}, "run_times": ["structure search with the learned potential PET-MAD, 2 runs (171 to 191 atoms): 737 to 1,041 s each on 16 vCPUs (AMD EPYC).", "r²SCAN relaxation in our DFT code, 2 runs (171 to 191 atoms): 174 to 1,329 s each on 16 vCPUs (Intel Xeon).", "r²SCAN single point in our DFT code (191 atoms): 1,294 s on 16 vCPUs (Intel Xeon).", "r²SCAN single point in our DFT code (171 atoms): 628 s on 16 vCPUs (Intel Xeon)."]}